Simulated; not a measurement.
{"material": "HfAl₃ on Si(001)", "family": "metallic compounds on silicon and germanium", "design": {"semiconductor": "Si", "face": "(001)", "contact": "HfAl3"}, "name": "HfAl₃ on Si(001)", "semiconductor": "Si", "semiconductor_face": "(001)", "contact": "HfAl3", "contact_structure": "D0₂₃", "contact_space_group": "I4/mmm", "spin": "none, so any magnetic order is left out", "terminating_element": null, "segregated_element": null, "method": "Periodic cells of alternating semiconductor and contact, each with two interfaces and its own orientation of the contact, which takes the strain. The learned potential PET-MAD chose each cell's endings and arrangement. Our DFT code then relaxed all but the semiconductor's middle in r²SCAN (PAW, 480 eV). A barrier joins r²SCAN's Fermi level to the bulk's HSE06 band edges through the electrostatic potential in that middle, with spin–orbit coupling in the valence edge. It and the interface energy are means of the cell's two interfaces. The interface energy is against the bulk semiconductor and the strained contact, whose strain energy is the learned potential's, at the chemical potentials given, which are in the middle of any range that is left free, and against the pure element for any added atoms. That with no reservoir has each cell at the potentials that favour it least, of those that the two crystals allow. A relaxation has settled once its forces are under 0.12 eV/Å and the next step promises under 0.03 eV, or once they are under 0.35 eV/Å and two steps have gained under 0.03 eV.", "check_against_measurements": {"summary": "This method failed its comparison with measurements on such contacts. Against published barriers of 12 compound contacts on Si and Ge, half of them sputtered nitrides and most with one reading, it was 0.30 eV off (root mean square). The difference between two contacts was 0.36 eV off, which is worse than the 0.26 eV of predicting none, and had the right sign in only 7 of 18 pairs that differ by 0.2 eV or more. Three of the nitrides, including the worst miss, had an amorphous layer at the interface, which the calculation lacks, but it fails without them too. SiGe and interface energies are unchecked. So these values are this method's, and aren't known to be a real contact's.", "properties": {}}, "notes": ["with one cell, the barrier is that of the arrangement found, and another search could give a different one", "every interface is clean and at 0 K; the search lets the outer 3 to 4 Å of each crystal mix, which for a reactive metal can take up most or all of the contact, as that may be only 11 Å thick", "the search is short and can miss the lowest arrangement, and the barriers have no image lowering or band bending", "the k-mesh is shifted to leave out the zone's centre, so states at a band's very edge aren't sampled; a negative barrier means that the Fermi level lies in the band, and its size is rough", "VASP supplied the band edges' small steps from the k-mesh to the true extrema, and the spin–orbit shift"], "caution": "Some of these results are doubtful; see the notes after them.", "electron_barrier_eV": 0.04, "hole_barrier_eV": 1.08, "hse06_band_gap_eV": 1.12, "interface_energy_J_per_m2": 0.76, "interface_energy_with_no_reservoir_J_per_m2": 1.28, "values_are": "means over the cells", "cells_without_a_result": 0, "barrier_standard_error_eV": 0.22, "barrier_standard_error_is": "from the difference between a cell's two interfaces", "chemical_potentials_against_the_elements_eV": {"Si": 0.0, "Hf": -0.88, "Al": -0.29}, "cells": [{"contact_face": "(001)", "contact_strains_percent": [-3.2, -3.2], "area_angstrom2": 59.2, "formula": "Al38Hf17Si62", "electron_barrier_eV": 0.04, "hole_barrier_eV": 1.08, "interface_energy_J_per_m2": 0.76, "rough_electron_barriers_at_the_semiconductors_upper_and_lower_faces_from_the_field_in_its_middle_eV": [-0.18, 0.25], "k_mesh": [4, 4, 1], "largest_force_eV_per_angstrom": 0.114, "relaxation_settled": true, "thickest_mixed_layer_angstrom": 0.5, "contact_atoms": 55, "contact_atoms_over_3.6_angstrom_from_the_semiconductors": 34, "structure_from_the_learned_potential": {"lattice_angstrom": [[7.693, 0.0, 0.0], [0.0, 7.693, 0.0], [-0.006, -0.002, 35.685]], "species": ["Al", "Al", "Al", "Al", "Al", "Al", "Al", "Al", "Al", "Al", "Si", "Si", "Hf", "Hf", "Hf", "Hf", "Si", "Si", "Si", "Si", "Si", "Si", "Si", "Si", "Si", "Si", "Si", "Si", "Si", "Si", "Si", "Si", "Si", "Si", "Si", "Si", "Si", "Si", "Si", "Si", "Si", "Si", "Si", "Si", "Si", "Si", "Si", "Si", "Si", "Si", "Si", "Si", "Si", "Si", "Si", "Si", "Si", "Si", "Si", "Si", "Si", "Si", "Si", "Si", "Si", "Si", "Si", "Si", "Si", "Si", "Si", "Si", "Hf", "Si", "Si", "Si", "Si", "Hf", "Hf", "Hf", "Hf", "Al", "Al", "Al", "Al", "Al", "Al", "Al", "Al", "Al", "Al", "Al", "Al", "Al", "Al", "Al", "Al", "Hf", "Hf", "Hf", "Hf", "Al", "Al", "Al", "Al", "Al", "Al", "Al", "Al", "Hf", "Hf", "Hf", "Hf", "Al", "Al", "Al", "Al"], "cartesian_positions_angstrom": [[3.845, 3.847, -12.866], [3.846, 7.693, -12.866], [5.728, 1.925, -12.838], [1.961, 1.924, -12.835], [5.728, 5.771, -12.838], [1.961, 5.771, -12.835], [7.691, 3.846, -12.821], [7.691, 7.692, -12.821], [7.692, 1.924, -10.909], [7.692, 5.77, -10.909], [3.846, 1.926, -10.638], [3.846, 5.772, -10.639], [5.654, 3.848, -10.537], [5.654, 7.694, -10.537], [2.038, 7.695, -10.533], [2.039, 3.849, -10.533], [1.2, 5.77, -8.658], [1.2, 1.924, -8.658], [6.49, 5.769, -8.655], [6.49, 1.923, -8.655], [1.915, 7.693, -7.496], [1.915, 3.847, -7.496], [5.782, 3.846, -7.492], [5.782, 7.692, -7.492], [3.847, 3.846, -6.154], [3.846, 0.0, -6.154], [0.003, 3.847, -6.096], [0.004, 0.001, -6.096], [3.846, 5.77, -4.76], [3.846, 1.923, -4.76], [0.0, 5.77, -4.76], [0.0, 1.923, -4.76], [5.77, 1.923, -3.4], [5.77, 5.77, -3.4], [1.923, 1.923, -3.4], [1.923, 5.77, -3.4], [5.77, 3.846, -2.04], [5.77, 7.693, -2.04], [1.923, 3.846, -2.04], [1.923, 7.693, -2.04], [0.0, 0.0, -0.68], [0.0, 3.846, -0.68], [3.846, 0.0, -0.68], [3.846, 3.846, -0.68], [0.0, 1.923, 0.68], [0.0, 5.77, 0.68], [3.846, 1.923, 0.68], [3.846, 5.77, 0.68], [1.923, 5.77, 2.04], [1.923, 1.923, 2.04], [5.77, 5.77, 2.04], [5.77, 1.923, 2.04], [1.923, 7.693, 3.4], [1.923, 3.846, 3.4], [5.77, 7.693, 3.4], [5.77, 3.846, 3.4], [3.846, 3.846, 4.76], [3.846, 0.0, 4.76], [0.0, 3.846, 4.76], [0.0, 0.0, 4.76], [3.846, 5.769, 6.125], [3.842, 1.922, 6.09], [7.692, 5.769, 6.134], [7.69, 1.923, 6.113], [5.742, 1.919, 7.437], [1.944, 1.92, 7.44], [1.918, 5.767, 7.51], [5.774, 5.768, 7.512], [5.802, 3.819, 8.862], [5.802, 0.019, 8.863], [1.888, 3.823, 8.862], [1.886, 0.016, 8.862], [3.848, 5.763, 9.595], [3.842, 0.76, 10.009], [3.843, 3.077, 10.012], [7.692, 3.11, 10.035], [7.691, 0.733, 10.036], [5.729, 3.891, 11.829], [5.73, 7.642, 11.828], [1.954, 3.891, 11.83], [1.955, 7.641, 11.83], [7.69, 5.766, 12.099], [3.841, 1.92, 12.296], [7.687, 1.92, 12.281], [3.842, 5.767, 12.347], [1.91, 1.921, 14.165], [5.766, 1.921, 14.165], [7.684, 3.861, 14.162], [7.684, 7.674, 14.162], [5.784, 5.767, 14.178], [1.893, 5.767, 14.177], [3.837, -0.002, 14.2], [3.838, 3.844, 14.2], [5.765, 3.844, 16.382], [5.765, -0.002, 16.382], [1.912, 3.844, 16.382], [1.911, -0.002, 16.382], [7.685, 1.922, 16.382], [7.685, 5.768, 16.405], [3.839, 1.922, 16.398], [3.838, 5.768, 16.411], [3.836, 3.841, 18.501], [3.836, 7.692, 18.501], [7.682, 3.84, 18.512], [7.682, 7.694, 18.512], [5.769, 5.767, 18.509], [5.77, 1.92, 18.506], [1.906, 5.767, 18.509], [1.904, 1.92, 18.506], [3.841, 5.768, 20.588], [3.841, 1.922, 20.59], [7.688, 5.768, 20.627], [7.688, 1.922, 20.631], [5.764, 3.844, 20.642], [5.764, 7.691, 20.642], [1.919, 3.844, 20.646], [1.919, 7.691, 20.646]]}, "structure_relaxed_in_r2scan": {"lattice_angstrom": [[7.693, 0.0, 0.0], [0.0, 7.693, 0.0], [-0.007, -0.005, 35.68]], "species": ["Al", "Al", "Al", "Al", "Al", "Al", "Al", "Al", "Al", "Al", "Si", "Si", "Hf", "Hf", "Hf", "Hf", "Si", "Si", "Si", "Si", "Si", "Si", "Si", "Si", "Si", "Si", "Si", "Si", "Si", "Si", "Si", "Si", "Si", "Si", "Si", "Si", "Si", "Si", "Si", "Si", "Si", "Si", "Si", "Si", "Si", "Si", "Si", "Si", "Si", "Si", "Si", "Si", "Si", "Si", "Si", "Si", "Si", "Si", "Si", "Si", "Si", "Si", "Si", "Si", "Si", "Si", "Si", "Si", "Si", "Si", "Si", "Si", "Hf", "Si", "Si", "Si", "Si", "Hf", "Hf", "Hf", "Hf", "Al", "Al", "Al", "Al", "Al", "Al", "Al", "Al", "Al", "Al", "Al", "Al", "Al", "Al", "Al", "Al", "Hf", "Hf", "Hf", "Hf", "Al", "Al", "Al", "Al", "Al", "Al", "Al", "Al", "Hf", "Hf", "Hf", "Hf", "Al", "Al", "Al", "Al"], "cartesian_positions_angstrom": [[3.848, 3.848, -12.873], [3.848, 7.694, -12.873], [5.725, 1.925, -12.838], [1.971, 1.925, -12.839], [5.726, 5.772, -12.84], [1.97, 5.772, -12.84], [7.694, 3.849, -12.88], [7.694, 7.694, -12.88], [7.695, 1.925, -10.96], [7.695, 5.771, -10.962], [3.849, 1.924, -10.492], [3.849, 5.771, -10.496], [5.667, 3.847, -10.55], [5.667, 7.694, -10.55], [2.03, 7.695, -10.551], [2.03, 3.848, -10.551], [1.188, 5.771, -8.668], [1.188, 1.924, -8.668], [6.508, 5.771, -8.668], [6.508, 1.924, -8.668], [1.907, 7.694, -7.492], [1.907, 3.847, -7.492], [5.788, 3.847, -7.491], [5.788, 7.694, -7.491], [3.848, 3.846, -6.148], [3.848, -0.0, -6.148], [0.002, 3.847, -6.092], [0.002, 0.0, -6.092], [3.846, 5.77, -4.76], [3.846, 1.923, -4.76], [0.0, 5.77, -4.76], [0.0, 1.923, -4.76], [5.77, 1.923, -3.4], [5.77, 5.77, -3.4], [1.923, 1.923, -3.4], [1.923, 5.77, -3.4], [5.77, 3.846, -2.04], [5.77, 7.693, -2.04], [1.923, 3.846, -2.04], [1.923, 7.693, -2.04], [0.0, 0.0, -0.68], [0.0, 3.846, -0.68], [3.846, 0.0, -0.68], [3.846, 3.846, -0.68], [0.0, 1.923, 0.68], [0.0, 5.77, 0.68], [3.846, 1.923, 0.68], [3.846, 5.77, 0.68], [1.923, 5.77, 2.04], [1.923, 1.923, 2.04], [5.77, 5.77, 2.04], [5.77, 1.923, 2.04], [1.923, 7.693, 3.4], [1.923, 3.846, 3.4], [5.77, 7.693, 3.4], [5.77, 3.846, 3.4], [3.846, 3.846, 4.76], [3.846, 0.0, 4.76], [0.0, 3.846, 4.76], [0.0, 0.0, 4.76], [3.846, 5.769, 6.146], [3.845, 1.923, 6.107], [7.693, 5.769, 6.115], [7.691, 1.923, 6.129], [5.75, 1.92, 7.462], [1.94, 1.92, 7.462], [1.894, 5.767, 7.507], [5.8, 5.767, 7.507], [5.798, 3.823, 8.878], [5.798, 0.018, 8.878], [1.89, 3.823, 8.878], [1.89, 0.017, 8.878], [3.846, 5.768, 9.559], [3.843, 0.774, 10.045], [3.844, 3.067, 10.044], [7.69, 3.112, 10.066], [7.69, 0.731, 10.065], [5.732, 3.864, 11.83], [5.732, 7.669, 11.829], [1.952, 3.864, 11.83], [1.952, 7.669, 11.829], [7.689, 5.766, 11.958], [3.842, 1.92, 12.32], [7.688, 1.92, 12.308], [3.842, 5.767, 12.334], [1.909, 1.92, 14.199], [5.774, 1.92, 14.199], [7.688, 3.865, 14.173], [7.688, 7.668, 14.172], [5.798, 5.766, 14.169], [1.885, 5.766, 14.169], [3.841, -0.009, 14.21], [3.841, 3.848, 14.21], [5.77, 3.848, 16.352], [5.77, -0.008, 16.352], [1.912, 3.848, 16.351], [1.912, -0.008, 16.351], [7.688, 1.92, 16.412], [7.688, 5.766, 16.412], [3.842, 1.92, 16.432], [3.841, 5.766, 16.436], [3.84, 3.839, 18.507], [3.84, 7.694, 18.508], [7.687, 3.841, 18.502], [7.687, 7.692, 18.502], [5.774, 5.766, 18.503], [5.772, 1.92, 18.504], [1.908, 5.766, 18.502], [1.91, 1.92, 18.504], [3.841, 5.766, 20.564], [3.841, 1.92, 20.577], [7.688, 5.766, 20.583], [7.688, 1.92, 20.589], [5.761, 3.846, 20.648], [5.761, 7.688, 20.648], [1.921, 3.845, 20.646], [1.921, 7.688, 20.646]]}}], "notes_on_the_results": {"notes": ["at electron barriers under 0.11 eV the Fermi level is inside r²SCAN's own conduction band, whose electrons may hold the barrier up", "the search could add or remove atoms at the chemical potentials given, as if from a reservoir, and the interface energy includes what that gained; had the two crystals been their only source, with pure elements left over, the same cells would give 1.28 J/m², or less if those elements reacted in turn"]}, "run_times": ["structure search with the learned potential PET-MAD, 2 runs (117 to 162 atoms): 876 to 953 s each on 16 vCPUs (AMD EPYC).", "r²SCAN relaxation in our DFT code (117 atoms): 53 s on 16 vCPUs (AMD EPYC).", "r²SCAN single point in our DFT code (117 atoms): 264 s on 16 vCPUs (AMD EPYC)."]}